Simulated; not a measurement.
{"formula": "MgNiGe", "space_group": "Pnma", "property": "plasma frequency and Fermi velocity", "method": {"name": "r²SCAN", "program": "The DFT code and BoltzTraP2 26.3.1", "known_error": "In our tests on 28 metals, its plasma frequencies missed the measured ones by 13% in the median and were mostly too high, most of all in the magnets Fe and FeSn, at 1.7 and 2.6 times the measured."}, "notes": ["BoltzTraP2 interpolated the bands from 1320 irreducible k-points. The sums over the Fermi surface are at 300 K, without spin–orbit coupling. The plasma frequency is Drude's, unscreened. All electrons are taken to have one mean free path λ, which isn't calculated. Correlations that make electrons heavier are left out."], "caution": "The crystal's structure or ground state is in some doubt; see the notes after the results.", "values": {"plasma_frequency_eV": 4.56, "rms_fermi_velocity_1e5_m_per_s": 5.55, "resistivity_times_mean_free_path_1e-16_ohm_m2": 14.2, "lowest_plasma_frequency_eV": 3.4, "highest_plasma_frequency_eV": 5.57, "resistivity_times_mean_free_path_along_best_axis_1e-16_ohm_m2": 9.92, "resistivity_times_mean_free_path_along_worst_axis_1e-16_ohm_m2": 22.6}, "structure": {"cell": {"a": 6.449, "b": 4.044, "c": 6.879}, "sites": [["Mg", "4c", 0.0035, 0.25, 0.1886], ["Ni", "4c", 0.3464, 0.25, 0.9444], ["Ge", "4c", 0.2094, 0.25, 0.6175]], "relaxed_in": "r²SCAN", "starting_structure": "a calculated one from the Open Quantum Materials Database"}, "ground_state": {"method": "r²SCAN", "program": "dft", "energy_above_hull_meV_per_atom": 0, "magnetic_order": "none"}, "notes_on_the_results": {"notes": ["The plasma frequency is 5.57 eV along b, 4.46 along c and 3.40 along a, with a root mean square of 4.56. On their own k-mesh, these sums have 0.39 states per eV and atom at the Fermi level.", "The resistivity times λ is 9.92 × 10⁻¹⁶ Ω m² along b, 15.2 along c and 22.6 along a, with a harmonic mean of 14.2.", "The remaining notes are on the crystal's structure and ground state.", "The crystal's relaxation moved far from the starting structure."]}, "run_times": {"this_property": ["r²SCAN single point with band energies, 8 runs (12 atoms, 240 k-points): from 11 s (bands at 81 k-points) to 24 s (bands at 320 k-points) on 16 vCPUs (AMD EPYC), summing to 2.2 min.", "BoltzTraP2, band interpolation and Boltzmann transport, 4 runs (12 atoms): from 7 s (7 bands, 81 irreducible k-points) to 20 s (8 bands, 1,320 irreducible k-points) on 4 vCPUs (AMD EPYC), summing to 45 s.", "Together these used 39 vCPU-minutes."]}}